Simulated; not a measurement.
{"formula": "Mg4SnSi", "space_group": "P4/mmm", "property": "spin–orbit splittings at the band edges", "method": {"name": "r²SCAN with spin–orbit coupling", "program": "dft", "known_error": "In our tests on 11 semiconductors with no atom heavier than tellurium, r²SCAN's split-off energies were typically 5% under the measured ones (in Carrier and Wei, arXiv:cond-mat/0403409), while its gaps are usually too narrow, and its spin splittings have had only one test against measurement (Sakano et al., arXiv:1205.3005)."}, "notes": ["The bands, and so the gap, were made self-consistent with spin–orbit coupling, with no atom moved.", "The crystal has an inversion, which with time reversal keeps every level twofold, so no band's spins are split.", "The remaining notes are on the crystal's structure and ground state.", "The ground state's two gaps alone don't show whether spin–orbit coupling has inverted the bands."], "caution": "Some of these results are doubtful; see the notes after them.", "structure": {"cell": {"a": 4.624, "c": 6.581}, "sites": [["Mg", "4i", 0, 0.5, 0.2607], ["Sn", "1a", 0, 0, 0], ["Si", "1d", 0.5, 0.5, 0.5]], "relaxed_in": "r²SCAN", "starting_structure": "a calculated one from the Alexandria database"}, "values": {"r²SCAN_gap_without_the_coupling_eV": 0.18, "r²SCAN_gap_with_the_coupling_eV": 0.08, "valence_top_at": "Γ", "conduction_bottom_at": "M", "valence_split_off_energy_eV": 0.28, "valence_spin_splitting_meV": 0, "valence_spin_splitting_coefficient_α_eV_Å": 0, "conduction_spin_splitting_meV": 0, "conduction_spin_splitting_coefficient_α_eV_Å": 0}, "ground_state": {"method": "r²SCAN", "program": "dft", "energy_above_hull_meV_per_atom": 20, "magnetic_order": "none"}, "notes_on_the_results": {"notes": ["In so narrow a gap the coupling may have inverted the bands, which this calculation doesn't check.", "Without the coupling, the valence edge at Γ has three levels within 79 meV. With it, the second pair of levels there lies 63 meV lower than the first, and the third 320 meV lower. That fits one threefold level which the crystal field has split, with a split-off energy of 280 meV, though the levels' orbitals weren't examined.", "Without the coupling, the conduction edge isn't a threefold level that lies clear of the other bands, so it gets no split-off energy.", "The remaining notes are on the crystal's structure and ground state.", "In r²SCAN, a gap as narrow as this crystal's is often half the real one, or less."]}, "run_times": {"this_property": ["r²SCAN+SOC single point with band energies (6 atoms, 96 k-points, with a search for the band edges over many further k-points): 5 s on 16 vCPUs (AMD EPYC)."]}}